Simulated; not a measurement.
{"formula": "NiPdGe", "space_group": "P4/nmm", "property": "relaxed structure and formation energy", "method": {"name": "r²SCAN", "program": "dft", "known_error": "On alloys and other crystals with few anions or none in our tests, it missed measured formation enthalpies by 0.05 eV per atom and volumes by 1.5% on average."}, "notes": ["A learned potential took the relaxation's first steps, and DFT finished it. No distortion of lower symmetry was looked for, except any that an order of spins or orbitals brings, so the crystal may be unstable against one.", "The hull is built from a list of measured and predicted phases of these elements, in the same method. Most of those were relaxed by a learned potential and then loosely by DFT, which in a few left the potential's cell as it was.", "In our tests the cohesive energies of 22 transition metals missed by 0.4 eV per atom on average, and a compound carries its elements' errors in proportion.", "The states at the Fermi level are averaged over about 0.1 eV."], "caution": "Some of these results are doubtful; see the notes after them.", "structure": {"origin_choice": 2, "cell": {"a": 3.609, "c": 6.215}, "sites": [["Ni", "2a", 0.75, 0.25, 0], ["Pd", "2c", 0.25, 0.25, 0.3603], ["Ge", "2c", 0.25, 0.25, 0.756]], "relaxed_in": "r²SCAN", "before_relaxation": {"source": "a calculated one from the Materials Project", "space_group": "P4/nmm", "origin_choice": 2, "cell": {"a": 3.609, "c": 6.216}, "sites": [["Ni", "2a", 0.75, 0.25, 0], ["Pd", "2c", 0.25, 0.25, 0.3603], ["Ge", "2c", 0.25, 0.25, 0.756]]}}, "values": {"formation_energy_eV_per_atom": -0.437, "energy_above_hull_meV_per_atom": 0, "cohesive_energy_eV_per_atom": 4.65, "band_gap_eV": 0.0, "states_at_fermi_level_per_eV_per_atom": 0.15, "unenhanced_sommerfeld_coefficient_mJ_per_K2_per_mol_of_atoms": 0.36, "density_g_per_cm3": 9.75, "volume_Å3_per_atom": 13.49, "magnetic_order": "none", "dimensions_of_bonding": 3, "is_polar": false, "nearest_neighbours_Å": {"Ni–Ge": 2.36, "Pd–Ge": 2.46}, "neighbours": {"Ni": "4 Ge at 2.36 Å, 4 Ni at 2.55 Å and 4 Pd at 2.88 Å [cuboctahedron]", "Pd": "5 Ge (1 at 2.46 and 4 at 2.65 Å), 4 Ni at 2.88 Å and 4 Pd at 3.09 Å", "Ge": "4 Ni at 2.36 Å and 5 Pd (1 at 2.46 and 4 at 2.65 Å)"}, "shortest_distances_of_other_pairs_Å": {"Ge–Ge": 3.61}, "lowest_mixture_of_other_formulas": [{"formula": "Pd2Ge", "space_group": "P-62m", "share_of_atoms": 0.5, "formation_energy_eV_per_atom": -0.522, "structure_is_from": "the Materials Project"}, {"formula": "Ni5Ge3", "space_group": "C2/c", "share_of_atoms": 0.333, "formation_energy_eV_per_atom": -0.27, "structure_is_from": "the Materials Project"}, {"formula": "Ni3Ge", "space_group": "Pm-3m", "share_of_atoms": 0.167, "formation_energy_eV_per_atom": -0.244, "structure_is_from": "the Materials Project"}], "energy_above_that_mixture_meV_per_atom": -45}, "measured": ["Measured: density 9.74 g/cm³ (PbFCl type, X-ray density, X-ray diffraction)."], "notes_on_the_results": {"notes": ["The formation energy is relative to ferromagnetic fcc Ni, fcc Pd (ferromagnetic in r²SCAN, unlike the real metal; the moments lower it by about 10 meV per atom) and diamond Ge.", "Learned potentials relaxed some other structures of this formula and put them higher, and DFT didn't calculate them, so one may still be lower. The nearest is in space group P-62m, and is estimated to lie about 40 meV per atom higher.", "The relaxed crystal is itself among the listed phases, one from the Materials Project, and the Materials Project or the COD lists a sample in its space group.", "No lower state came from starting with parallel spins.", "Its electrons could fill whole bands, but these overlap the next by at least 1.87 eV."]}, "run_times": {"relaxation_and_ground_state": ["r²SCAN single point, 5 runs (6 atoms): from 8 s (384 k-points, light settings) to 18 s (384 k-points, spin-polarised, light settings) on 4 vCPUs (Intel Xeon), summing to 62 s.", "r²SCAN relaxation (6 atoms, 486 k-points, 5 steps): 33 s on 4 vCPUs (Intel Xeon 6975P-C).", "r²SCAN single point with band energies (6 atoms, 512 k-points, bands at 260 k-points): 10 s on 16 vCPUs (Intel Xeon Platinum 8259CL).", "Together these used 9.0 vCPU-minutes."]}}